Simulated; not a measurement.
{"formula": "FeMoO4", "space_group": "C2/m", "property": "infrared spectrum", "method": {"name": "r²SCAN+U (U = 2.5 eV on Fe and 2.7 eV on Mo), from the harmonic vibrations at Γ and the Born charges, with those charges from Berry phases, and with the electronic permittivity in PBEsol+U (U = 3.5 eV on Fe and 4.38 eV on Mo)", "program": "dft", "known_error": "In our tests of r²SCAN on 200 measured infrared and Raman lines of 41 crystals, half of the frequencies were within 1.6% and nine in ten within 7%, soft ones worst, but no intensity was compared with a measurement; none of those tests was on a magnet."}, "notes": ["By symmetry, the optical modes are 19Ag + 17Bg, seen in Raman spectra alone; and 14Au + 19Bu, seen in infrared spectra alone.", "Only a few kinds of bond are examined in naming a mode's motion, so it may also stretch others.", "The lines are at their harmonic, transverse frequencies, and a negative one is imaginary. Stability away from Γ wasn't calculated. Intensities are areas, averaged over directions and for a mole of the formula as it's written. A relative one has the largest as 100, and is null where symmetry forbids the line. Brackets give the direction of the field that is absorbed. Only the main shares of the kinetic energy are given.", "The remaining notes are on the crystal's structure and ground state.", "In our tests on oxides, the gap in r²SCAN with a U missed measured ones by 0.5 eV on average, and was about as often too wide as too narrow.", "r²SCAN+U can choose the wrong magnetic order, or give one to a crystal that really has none."], "caution": "Some of these results are doubtful; see the notes after them.", "structure": {"cell": {"a": 10.35, "b": 9.374, "c": 7.111, "beta": 106.38}, "sites": [["Fe", "4g", 0, 0.1822, 0], ["Fe", "4i", 0.2042, 0, 0.3569], ["Mo", "4h", 0, 0.2483, 0.5], ["Mo", "4i", 0.2669, 0, 0.8995], ["O", "4i", 0.1406, 0, 0.0371], ["O", "4i", 0.1934, 0, 0.6436], ["O", "8j", 0.0428, 0.153, 0.3041], ["O", "8j", 0.1365, 0.3461, 0.0367], ["O", "8j", 0.139, 0.3549, 0.6068]], "relaxed_in": "r²SCAN+U (U = 2.5 eV on Fe and 2.7 eV on Mo)", "starting_structure": "a calculated one from the Materials Project"}, "values": {"infrared_active_lines": 33, "strongest_line_cm-1": null, "as_calculated_for_the_unstable_structure": {"strongest_line_cm-1": 703, "its_intensity_km_per_mol": 1102, "total_intensity_km_per_mol": 4242, "highest_polar_longitudinal_frequency_cm-1": 985, "lines": [{"frequency_cm-1": -42, "symmetry": "Bg", "relative_intensity": null, "raman_active": true, "kinetic_energy": "O 73%, Fe 17%", "motion": "turns MoO₄ groups"}, {"frequency_cm-1": 53, "symmetry": "Bg", "relative_intensity": null, "raman_active": true, "kinetic_energy": "O 45%, Mo 38%, Fe 17%", "motion": "shifts MoO₄ groups"}, {"frequency_cm-1": 64, "symmetry": "Au (∥ b)", "relative_intensity": 0, "raman_active": false, "kinetic_energy": "Mo 50%, O 36%", "motion": "shifts MoO₄ groups"}, {"frequency_cm-1": 75, "symmetry": "Bu (⊥ b)", "relative_intensity": 0, "raman_active": false, "kinetic_energy": "Mo 47%, Fe 28%, O 25%", "motion": "shifts MoO₄ groups"}, {"frequency_cm-1": 78, "symmetry": "Ag", "relative_intensity": null, "raman_active": true, "kinetic_energy": "Mo 50%, O 36%", "motion": "shifts MoO₄ groups"}, {"frequency_cm-1": 82, "symmetry": "Bg", "relative_intensity": null, "raman_active": true, "kinetic_energy": "O 51%, Mo 30%, Fe 18%"}, {"frequency_cm-1": 94, "symmetry": "Bg", "relative_intensity": null, "raman_active": true, "kinetic_energy": "O 50%, Mo 38%", "motion": "shifts MoO₄ groups"}, {"frequency_cm-1": 97, "symmetry": "Bg", "relative_intensity": null, "raman_active": true, "kinetic_energy": "O 47%, Fe 38%, Mo 15%"}, {"frequency_cm-1": 109, "symmetry": "Au (∥ b)", "relative_intensity": 0, "raman_active": false, "kinetic_energy": "O 87%", "motion": "turns MoO₄ groups"}, {"frequency_cm-1": 111, "symmetry": "Ag", "relative_intensity": null, "raman_active": true, "kinetic_energy": "Mo 44%, Fe 34%, O 22%", "motion": "shifts MoO₄ groups"}, {"frequency_cm-1": 120, "symmetry": "Bg", "relative_intensity": null, "raman_active": true, "kinetic_energy": "O 67%, Fe 27%", "motion": "turns MoO₄ groups"}, {"frequency_cm-1": 127, "symmetry": "Bu (⊥ b)", "relative_intensity": 0, "raman_active": false, "kinetic_energy": "O 55%, Mo 37%", "motion": "shifts MoO₄ groups"}, {"frequency_cm-1": 139, "symmetry": "Ag", "relative_intensity": null, "raman_active": true, "kinetic_energy": "Mo 46%, O 28%, Fe 26%", "motion": "shifts MoO₄ groups"}, {"frequency_cm-1": 141, "symmetry": "Au (∥ b)", "relative_intensity": 3, "raman_active": false, "kinetic_energy": "O 61%, Fe 34%"}, {"frequency_cm-1": 157, "symmetry": "Bu (⊥ b)", "relative_intensity": 1, "raman_active": false, "kinetic_energy": "Fe 60%, O 27%"}, {"frequency_cm-1": 161, "symmetry": "Ag", "relative_intensity": null, "raman_active": true, "kinetic_energy": "O 70%, Fe 18%", "motion": "turns MoO₄ groups"}, {"frequency_cm-1": 167, "symmetry": "Bg", "relative_intensity": null, "raman_active": true, "kinetic_energy": "O 50%, Fe 38%"}, {"frequency_cm-1": 169, "symmetry": "Bu (⊥ b)", "relative_intensity": 6, "raman_active": false, "kinetic_energy": "Fe 45%, O 43%"}, {"frequency_cm-1": 170, "symmetry": "Ag", "relative_intensity": null, "raman_active": true, "kinetic_energy": "O 53%, Fe 36%"}, {"frequency_cm-1": 188, "symmetry": "Au (∥ b)", "relative_intensity": 4, "raman_active": false, "kinetic_energy": "O 60%, Fe 35%"}, {"frequency_cm-1": 206, "symmetry": "Bu (⊥ b)", "relative_intensity": 6, "raman_active": false, "kinetic_energy": "O 70%, Fe 24%", "motion": "turns MoO₄ groups"}, {"frequency_cm-1": 209, "symmetry": "Bg", "relative_intensity": null, "raman_active": true, "kinetic_energy": "Fe 54%, O 32%", "motion": "stretches Fe–O"}, {"frequency_cm-1": 218, "symmetry": "Au (∥ b)", "relative_intensity": 4, "raman_active": false, "kinetic_energy": "O 54%, Fe 37%", "motion": "stretches Fe–O"}, {"frequency_cm-1": 226, "symmetry": "Bu (⊥ b)", "relative_intensity": 6, "raman_active": false, "kinetic_energy": "Fe 61%, O 31%"}, {"frequency_cm-1": 230, "symmetry": "Bg", "relative_intensity": null, "raman_active": true, "kinetic_energy": "O 66%, Fe 22%"}, {"frequency_cm-1": 239, "symmetry": "Ag", "relative_intensity": null, "raman_active": true, "kinetic_energy": "Fe 46%, O 33%, Mo 22%", "motion": "stretches Fe–O"}, {"frequency_cm-1": 247, "symmetry": "Bu (⊥ b)", "relative_intensity": 14, "raman_active": false, "kinetic_energy": "Fe 57%, O 34%", "motion": "stretches Fe–O"}, {"frequency_cm-1": 252, "symmetry": "Bg", "relative_intensity": null, "raman_active": true, "kinetic_energy": "O 42%, Fe 35%, Mo 23%"}, {"frequency_cm-1": 253, "symmetry": "Au (∥ b)", "relative_intensity": 6, "raman_active": false, "kinetic_energy": "O 70%, Fe 26%"}, {"frequency_cm-1": 255, "symmetry": "Ag", "relative_intensity": null, "raman_active": true, "kinetic_energy": "Fe 75%", "motion": "stretches Fe–O"}, {"frequency_cm-1": 270, "symmetry": "Bu (⊥ b)", "relative_intensity": 2, "raman_active": false, "kinetic_energy": "O 51%, Fe 30%, Mo 19%", "motion": "stretches Fe–O"}, {"frequency_cm-1": 275, "symmetry": "Ag", "relative_intensity": null, "raman_active": true, "kinetic_energy": "O 80%", "motion": "bends MoO₄ groups"}, {"frequency_cm-1": 278, "symmetry": "Au (∥ b)", "relative_intensity": 0, "raman_active": false, "kinetic_energy": "O 71%, Mo 16%", "motion": "bends MoO₄ groups"}, {"frequency_cm-1": 284, "symmetry": "Bu (⊥ b)", "relative_intensity": 0, "raman_active": false, "kinetic_energy": "O 79%, Mo 17%", "motion": "bends MoO₄ groups"}, {"frequency_cm-1": 285, "symmetry": "Ag", "relative_intensity": null, "raman_active": true, "kinetic_energy": "O 42%, Fe 35%, Mo 23%", "motion": "stretches Fe–O"}, {"frequency_cm-1": 290, "symmetry": "Bg", "relative_intensity": null, "raman_active": true, "kinetic_energy": "O 73%", "motion": "stretches Fe–O"}, {"frequency_cm-1": 296, "symmetry": "Au (∥ b)", "relative_intensity": 0, "raman_active": false, "kinetic_energy": "O 93%", "motion": "bends MoO₄ groups"}, {"frequency_cm-1": 296, "symmetry": "Bu (⊥ b)", "relative_intensity": 1, "raman_active": false, "kinetic_energy": "O 59%, Fe 23%, Mo 18%", "motion": "stretches Fe–O"}, {"frequency_cm-1": 300, "symmetry": "Bu (⊥ b)", "relative_intensity": 1, "raman_active": false, "kinetic_energy": "O 77%, Mo 20%", "motion": "bends MoO₄ groups"}, {"frequency_cm-1": 301, "symmetry": "Bg", "relative_intensity": null, "raman_active": true, "kinetic_energy": "O 86%", "motion": "bends MoO₄ groups"}, {"frequency_cm-1": 324, "symmetry": "Au (∥ b)", "relative_intensity": 0, "raman_active": false, "kinetic_energy": "O 91%", "motion": "bends MoO₄ groups"}, {"frequency_cm-1": 332, "symmetry": "Bg", "relative_intensity": null, "raman_active": true, "kinetic_energy": "O 99%", "motion": "bends MoO₄ groups"}, {"frequency_cm-1": 333, "symmetry": "Ag", "relative_intensity": null, "raman_active": true, "kinetic_energy": "O 97%", "motion": "bends MoO₄ groups"}, {"frequency_cm-1": 342, "symmetry": "Bu (⊥ b)", "relative_intensity": 7, "raman_active": false, "kinetic_energy": "O 92%", "motion": "bends MoO₄ groups"}, {"frequency_cm-1": 342, "symmetry": "Au (∥ b)", "relative_intensity": 0, "raman_active": false, "kinetic_energy": "O 93%", "motion": "bends MoO₄ groups"}, {"frequency_cm-1": 345, "symmetry": "Ag", "relative_intensity": null, "raman_active": true, "kinetic_energy": "O 96%", "motion": "bends MoO₄ groups"}, {"frequency_cm-1": 346, "symmetry": "Bg", "relative_intensity": null, "raman_active": true, "kinetic_energy": "O 88%", "motion": "bends MoO₄ groups"}, {"frequency_cm-1": 357, "symmetry": "Ag", "relative_intensity": null, "raman_active": true, "kinetic_energy": "O 94%", "motion": "bends MoO₄ groups"}, {"frequency_cm-1": 366, "symmetry": "Bu (⊥ b)", "relative_intensity": 0, "raman_active": false, "kinetic_energy": "O 89%", "motion": "bends MoO₄ groups"}, {"frequency_cm-1": 373, "symmetry": "Ag", "relative_intensity": null, "raman_active": true, "kinetic_energy": "O 98%", "motion": "bends MoO₄ groups"}, {"frequency_cm-1": 392, "symmetry": "Au (∥ b)", "relative_intensity": 19, "raman_active": false, "kinetic_energy": "O 91%", "motion": "bends MoO₄ groups"}, {"frequency_cm-1": 404, "symmetry": "Bu (⊥ b)", "relative_intensity": 21, "raman_active": false, "kinetic_energy": "O 89%", "motion": "bends MoO₄ groups"}, {"frequency_cm-1": 413, "symmetry": "Ag", "relative_intensity": null, "raman_active": true, "kinetic_energy": "O 92%", "motion": "bends MoO₄ groups"}, {"frequency_cm-1": 694, "symmetry": "Bg", "relative_intensity": null, "raman_active": true, "kinetic_energy": "O 75%, Mo 25%", "motion": "stretches Mo–O antisymmetrically"}, {"frequency_cm-1": 703, "symmetry": "Bu (⊥ b)", "relative_intensity": 100, "raman_active": false, "kinetic_energy": "O 79%, Mo 21%", "motion": "stretches Mo–O antisymmetrically"}, {"frequency_cm-1": 730, "symmetry": "Ag", "relative_intensity": null, "raman_active": true, "kinetic_energy": "O 82%, Mo 17%", "motion": "stretches Mo–O antisymmetrically"}, {"frequency_cm-1": 769, "symmetry": "Au (∥ b)", "relative_intensity": 22, "raman_active": false, "kinetic_energy": "O 84%, Mo 15%", "motion": "stretches Mo–O antisymmetrically"}, {"frequency_cm-1": 781, "symmetry": "Bu (⊥ b)", "relative_intensity": 14, "raman_active": false, "kinetic_energy": "O 80%, Mo 19%", "motion": "stretches Mo–O antisymmetrically"}, {"frequency_cm-1": 812, "symmetry": "Bg", "relative_intensity": null, "raman_active": true, "kinetic_energy": "O 77%, Mo 23%", "motion": "stretches Mo–O antisymmetrically"}, {"frequency_cm-1": 818, "symmetry": "Ag", "relative_intensity": null, "raman_active": true, "kinetic_energy": "O 87%", "motion": "stretches Mo–O antisymmetrically"}, {"frequency_cm-1": 860, "symmetry": "Bu (⊥ b)", "relative_intensity": 38, "raman_active": false, "kinetic_energy": "O 81%, Mo 19%", "motion": "stretches Mo–O antisymmetrically"}, {"frequency_cm-1": 876, "symmetry": "Bg", "relative_intensity": null, "raman_active": true, "kinetic_energy": "O 79%, Mo 21%", "motion": "stretches Mo–O antisymmetrically"}, {"frequency_cm-1": 884, "symmetry": "Ag", "relative_intensity": null, "raman_active": true, "kinetic_energy": "O 84%, Mo 16%", "motion": "stretches Mo–O antisymmetrically"}, {"frequency_cm-1": 917, "symmetry": "Au (∥ b)", "relative_intensity": 16, "raman_active": false, "kinetic_energy": "O 87%", "motion": "stretches Mo–O"}, {"frequency_cm-1": 922, "symmetry": "Bu (⊥ b)", "relative_intensity": 38, "raman_active": false, "kinetic_energy": "O 84%, Mo 16%", "motion": "stretches Mo–O antisymmetrically"}, {"frequency_cm-1": 937, "symmetry": "Au (∥ b)", "relative_intensity": 39, "raman_active": false, "kinetic_energy": "O 92%", "motion": "stretches Mo–O"}, {"frequency_cm-1": 945, "symmetry": "Bu (⊥ b)", "relative_intensity": 13, "raman_active": false, "kinetic_energy": "O 96%", "motion": "stretches Mo–O"}, {"frequency_cm-1": 950, "symmetry": "Ag", "relative_intensity": null, "raman_active": true, "kinetic_energy": "O 95%", "motion": "stretches Mo–O"}, {"frequency_cm-1": 953, "symmetry": "Ag", "relative_intensity": null, "raman_active": true, "kinetic_energy": "O 96%", "motion": "stretches Mo–O"}]}}, "ground_state": {"method": "r²SCAN+U", "program": "dft", "energy_above_hull_meV_per_atom": 19, "magnetic_order": "antiferromagnetic"}, "notes_on_the_results": {"notes": ["HSE06 gave no electronic permittivity. The hybrid's run starts from a semilocal one with whole bands filled, and that did not reach self-consistency, as can happen where it has no gap. So PBEsol stood in for HSE06, with a U of 3.5 eV on Fe and 4.38 eV on Mo. In our tests PBEsol+U's value was 8 to 34% above HSE06's in seven magnets, and 81% in one with a narrow gap, so it doesn't compare well with another crystal's in HSE06.", "No line or strength counts as a value, since the structure is unstable.", "The Born charges, as means over directions and each element's atoms, are 2.82 for Fe, 4.24 for Mo and −1.77 for O. A line's dipole needn't follow from the mean Born charges, since their principal values run from −3.87 to −0.67 for O.", "An imaginary frequency means that in r²SCAN+U the crystal would distort along that vibration. Moving the atoms along the vibration at 42i cm⁻¹ would lower the space group to P-1.", "The remaining notes are on the crystal's structure and ground state.", "Another structure of this formula, one built by analogy with a form of MnMoO₄, in space group P2/c, lies 11 meV per atom below the crystal."]}, "run_times": {"this_property": ["r²SCAN+U finite-difference Γ-point phonons with their ground state (48 atoms, 24 k-points, spin-polarised): 4.9 h on 16 vCPUs (AMD EPYC).", "r²SCAN+U single point with Berry-phase polarisation, 41 runs (48 atoms, 48 k-points, spin-polarised): 6.8 to 24 min each on 16 vCPUs (AMD EPYC), summing to 11 h.", "HSE06 single point (48 atoms, 9 k-points, spin-polarised): 16 min on 16 vCPUs (AMD EPYC).", "HSE06 DFPT permittivity and Born charges with their ground state, with its SCF unconverged, 2 runs (48 atoms, 9 k-points, spin-polarised): 2.0 to 3.8 min each on 32 vCPUs (AMD EPYC).", "PBEsol+U single point, 2 runs (48 atoms, 18 k-points, spin-polarised): 39 to 54 s each on 4 vCPUs.", "PBEsol+U single point (48 atoms, 60 k-points, spin-polarised): 34 s on 16 vCPUs (AMD EPYC).", "PBEsol+U search for the lowest filling of the orbitals (48 atoms, 6 k-points, spin-polarised, light settings): 8.8 min on 16 vCPUs (AMD EPYC).", "PBEsol+U single point with band energies, 2 runs (48 atoms, 60 k-points, spin-polarised): 54 s (bands at 28 k-points) and 1.7 min (bands at 55 k-points) on 16 vCPUs (AMD EPYC).", "PBEsol+U DFPT permittivity and Born charges with their ground state (48 atoms, 24 k-points, 64-point k-mesh for the field's response in a reduced basis, spin-polarised): 14 min on 32 vCPUs (AMD EPYC).", "Together these used 270 vCPU-hours."]}}